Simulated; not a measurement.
{"title": "On CdF₂(111), one Cd atom takes 1 H in exchange for the surface's halide", "sort": "ligand exchange", "process": "A model of a step in thermal atomic layer etching. Materials and reagents are varied systematically, so this pair needn't be a known or workable etch.", "surface": "CdF₂(111). The reacting atom is one of the top Cd atoms, chosen for its low coordination. It starts with 7 F as neighbours, of which no F is terminal.", "notation": "Each energy is that of its equation's right side less the left, so it's negative where energy is released. What isn't in square brackets is a gas.", "series": [{"series": "On fluorides and fluorinated surfaces, a metal atom takes 1 H in exchange for the surface's halide", "what_changes": "the surface", "here": "CdF₂(111)"}, {"series": "On the (111) face of a fluorite difluoride, a metal atom takes 1 H in exchange for the surface's halide", "what_changes": "the compound", "here": "CdF₂"}, {"series": "On CdF₂(111), one Cd atom takes 1 of an anionic ligand in exchange for the surface's halide", "what_changes": "the ligand", "here": "H"}, {"series": "On CdF₂(111), one Cd atom takes one H after another", "what_changes": "their number", "here": 1}], "method": {"slab": "The slab was cut from the crystal, at r²SCAN+rVV10's lattice, as a stoichiometric and nonpolar one whose ending the learned potential PET-MAD chose. Both its sides were relaxed in r²SCAN+rVV10 before its lowest atoms were held. For this record DFT relaxed all but the 24 held atoms of the slab's 108 (Cd₃₆F₇₂), in a periodic cell of 13.14 by 13.14 Å at 60° (1.50 nm²) that is 27.5 Å high.", "dft": "Plane-wave PAW DFT in our DFT code, with a cutoff of 570 eV (around which the plane waves fade out), the Γ point alone, Gaussian smearing of 0.02 eV and a dipole correction. Each gas is one molecule in a box, at the same cutoff. Structures were converged on r²SCAN+rVV10's own forces, to 0.03 eV/Å unless a doubt says otherwise, by our optimiser, in which a learned potential only chooses the next point. Each energy is then a single point with a search for lower electronic states, magnetic ones included. The values in HSE06-D3(BJ), rev-vdW-DF2, RPBE and ωB97M-V are such single points on r²SCAN+rVV10's structures, and not those methods' own minima or saddles. RPBE has no dispersion term, so can put a state that dispersion binds, as it does a large adsorbed molecule, far too high.", "search": "Each changed surface was searched with the potential PET-MAD-S 1.6, learned from r²SCAN without spin, with D3(BJ) added, in 144 to 480 relaxations from random starts, short hot dynamics, ligands placed anew and hops of anions. Only forms in which every ligand is whole and bonded to the reacting atom, and no other metal atom has moved by over 1.6 Å, were counted. Those counts include a deeper search, from new starts and with more moves of anions, for the surface without its Cd atom and 2 F. The vacancy was also searched without the limit on moves, which gained 0.1 eV at most. Molecules' shapes and spins were searched with the learned potential OrbMol-v2. DFT relaxed the lowest one or few of each, and its own lowest is given. A lower form may exist.", "crystal": "The bulk crystal is CdF₂ in the space group Fm-3m, relaxed in r²SCAN+rVV10, with a 7×7×7 mesh of k-points."}, "known_errors": ["This sort missed our check against the temperatures at which chlorosilanes and TiCl₄ begin to etch fluoride powders, which tests only an order. Over 17 cases, the energy of an atom's whole removal from one flat face in r²SCAN+rVV10 put 28 of 38 like pairs (74%) in the measured order, where the mark was 75% and chance gives 50%. Those cases rest on seven slabs, and no other ligand or sort of surface was tested.", "A search with twice the effort and another seed led DFT to a form of one of the changed surfaces over 0.1 eV lower in 11 of 46 repeated cases (by up to 1.33 eV). Those repeats were made without any deeper search. On halides, slabs with 1.5 to 2.1 times the atoms changed 12 cases' energies by 0.076 eV on average (2.1% of their mean size), and by at most 0.22. VASP, on the same structures and where it found the same total moments, changed 26 cases' energies by 0.035 eV on average (1.3% of their mean size), and by at most 0.18. A finer k-mesh changed 24 cases' energies by 0.007 eV on average (0.2% of their mean size), and by at most 0.08.", "With two or more ligands on the atom, one search alone can miss a far lower form. ", "Molecules and crystals passed our check of the changes between like cases, against measured or tabulated enthalpies, which include the vibrations that these energies lack. r²SCAN+rVV10's mean errors, with their shares of the enthalpies' mean size, were 0.17 eV (5%) for 19 sublimations of halides, 0.10 eV (9%) for 13 gaseous dimers and adducts, 0.31 eV (33%) for 9 gas reactions that each exchange two to four F for Cl (half of it from InF₃ alone) and 0.33 eV (35%) for 4 reactions that form gaseous acetylacetonates. In the first two groups its values mostly lie above the enthalpies. On r²SCAN+rVV10's structures the four shares were 4, 8, 50 and 52% in HSE06-D3(BJ); 11, 10, 39 and 46% in rev-vdW-DF2; 43, 42, 41 and 53% in RPBE; 4, 5, 35 and 24% in ωB97M-V.", "Energies are electronic ones, extrapolated to no smearing, with no zero-point, thermal or entropy terms and no spin–orbit coupling. They hold for this slab and coverage, and the slab's size wasn't varied for this case.", "These are differences between minima. No barrier was calculated, nor any decomposition of the ligands, and each gas is the one written molecule, though some would condense or form larger ones."], "values": [{"quantity": "energy to take up the last ligand from its acid", "definition": "[the starting surface] + H₂ → [the surface with 1 H on its Cd atom and 1 F fewer] + HF", "eV": {"r²SCAN+rVV10": 1.49, "HSE06-D3(BJ)": 1.22, "rev-vdW-DF2": 1.24, "RPBE": 1.1, "ωB97M-V": 1.44}, "agreement": "The 4 methods with dispersion agree on the sign, and span 0.27 eV, or 18% of r²SCAN+rVV10's value. RPBE, without dispersion, has the same sign as r²SCAN+rVV10."}, {"quantity": "energy for the atom to leave with its ligands", "definition": "[the surface with 1 H on its Cd atom and 1 F fewer] → [the surface without its Cd atom and 2 F] + CdHF", "eV": {"r²SCAN+rVV10": 3.25, "HSE06-D3(BJ)": 2.81, "rev-vdW-DF2": 2.47, "RPBE": 1.24, "ωB97M-V": 3.17}, "agreement": "The 4 methods with dispersion agree on the sign, and span 0.78 eV, or 24% of r²SCAN+rVV10's value. RPBE, without dispersion, has the same sign as r²SCAN+rVV10."}, {"quantity": "energy for the atom to leave as its plain halide", "definition": "[the starting surface] → [the surface without its Cd atom and 2 F] + CdF₂", "eV": {"r²SCAN+rVV10": 4.79, "HSE06-D3(BJ)": 4.23, "rev-vdW-DF2": 3.79, "RPBE": 2.42, "ωB97M-V": 4.73}, "agreement": "The 4 methods with dispersion agree on the sign, and span 1.00 eV, or 21% of r²SCAN+rVV10's value. RPBE, without dispersion, has the same sign as r²SCAN+rVV10."}, {"quantity": "energy of the whole removal from this site", "definition": "[the starting surface] + H₂ → [the surface without its Cd atom and 2 F] + CdHF + HF", "eV": {"r²SCAN+rVV10": 4.74, "HSE06-D3(BJ)": 4.03, "rev-vdW-DF2": 3.72, "RPBE": 2.34, "ωB97M-V": 4.61}, "agreement": "The 4 methods with dispersion agree on the sign, and span 1.02 eV, or 22% of r²SCAN+rVV10's value. RPBE, without dispersion, has the same sign as r²SCAN+rVV10."}, {"quantity": "energy of the whole removal from the bulk crystal", "definition": "[one Cd atom's share of the bulk crystal] + H₂ → CdHF + HF", "eV": {"r²SCAN+rVV10": 3.27, "HSE06-D3(BJ)": 2.76, "rev-vdW-DF2": 2.46, "RPBE": 1.43, "ωB97M-V": 3.1}, "agreement": "The 4 methods with dispersion agree on the sign, and span 0.81 eV, or 25% of r²SCAN+rVV10's value. RPBE, without dispersion, has the same sign as r²SCAN+rVV10."}, {"quantity": "energy to take up the last ligand from another reagent", "definition": "[the starting surface] + SiH₄ → [the surface with 1 H on its Cd atom and 1 F fewer] + SiH₃F", "eV": {"r²SCAN+rVV10": 0.33, "HSE06-D3(BJ)": 0.22, "rev-vdW-DF2": 0.14, "RPBE": 0.13, "ωB97M-V": 0.34}, "agreement": "The 4 methods with dispersion agree on the sign, and span 0.20 eV, or 61% of r²SCAN+rVV10's value. RPBE, without dispersion, has the same sign as r²SCAN+rVV10."}, {"quantity": "energy of the whole removal from this site by that reagent", "definition": "[the starting surface] + SiH₄ → [the surface without its Cd atom and 2 F] + CdHF + SiH₃F", "eV": {"r²SCAN+rVV10": 3.59, "HSE06-D3(BJ)": 3.03, "rev-vdW-DF2": 2.61, "RPBE": 1.37, "ωB97M-V": 3.51}, "agreement": "The 4 methods with dispersion agree on the sign, and span 0.98 eV, or 27% of r²SCAN+rVV10's value. RPBE, without dispersion, has the same sign as r²SCAN+rVV10."}], "notes": ["In the search for the surface with 1 H on its Cd atom and 1 F fewer, the learned potential met a form 3.02 eV below its own lowest, in which a ligand broke up or bonded to another atom than a metal's, and which DFT didn't calculate. That form was passed over, so the state may be metastable."], "states": {"about": "All of these are r²SCAN+rVV10's, unless a key names another method. An atom's number is its place in the cell, and a bonded neighbour is any atom within about 1.3 times the sum of the covalent radii. A slab's gap and edges are those of the whole thin slab at its k-points, surface states and underside included, so they aren't the material's own. Where a molecule has no bound empty level, its LUMO is a state of its box. The dipole is the whole cell's, and is positive where its positive end is on top. Numbers differ from state to state. Positions are those of the reacting atom, its ligands and their bonded neighbours, or of the atoms around a vacancy, with the vacuum along +z.", "each": [{"state": "the starting surface", "formula": "Cd₃₆F₇₂", "bonded_neighbours_Å": {"Cd30": "F82 2.32, F85 2.32, F83 2.33, F94 2.33, F49 2.33, F80 2.33, F92 2.33"}, "bonds_that_tie_it_to_the_surface_Å": {"Cd30": [2.32, 2.32, 2.33, 2.33, 2.33, 2.33, 2.33]}, "bader_charges_e": {"Cd30": 1.53}, "gap_eV": {"r²SCAN+rVV10": 3.99, "HSE06-D3(BJ)": 5.39}, "band_edges_from_the_vacuum_eV": {"r²SCAN+rVV10": {"highest_filled": -8.62, "lowest_empty": -4.63}, "HSE06-D3(BJ)": {"highest_filled": -9.58, "lowest_empty": -4.19}}, "dipole_e_Å": 0.01, "positions_Å": "Cd30 3.29 5.69 13.00; F49 1.09 5.69 12.21; F80 3.29 5.69 10.67; F82 4.38 3.79 12.22; F83 4.38 7.59 12.22; F85 2.19 7.59 13.78; F92 2.18 3.79 13.78; F94 5.47 5.69 13.78"}, {"state": "the surface with 1 H on its Cd atom and 1 F fewer", "formula": "Cd₃₆HF₇₁", "other_starts_relaxed_by_dft_lie_higher_by_eV": [0.0, 0.09, 0.09], "bonded_neighbours_Å": {"Cd30": "H108 2.02, F82 2.35, F93 2.35, F80 2.35, F83 2.36, F49 2.37, F91 2.40"}, "bonds_that_tie_it_to_the_surface_Å": {"Cd30": [2.35, 2.35, 2.35, 2.36, 2.37, 2.4]}, "ligands'_bonds_to_metal_atoms_Å": ["H: H108–Cd7 2.03, H108–Cd30 2.02"], "rise_from_its_starting_place_Å": 0.05, "bader_charges_e": {"Cd30": 1.39, "H108": -0.42}, "gap_eV": {"r²SCAN+rVV10": 2.82, "HSE06-D3(BJ)": 3.75}, "band_edges_from_the_vacuum_eV": {"r²SCAN+rVV10": {"highest_filled": -7.33, "lowest_empty": -4.51}, "HSE06-D3(BJ)": {"highest_filled": -7.82, "lowest_empty": -4.07}}, "dipole_e_Å": 0.04, "positions_Å": "Cd7 3.32 9.37 13.04; Cd30 3.32 5.80 13.04; F49 1.07 5.82 12.30; F80 3.25 5.70 10.70; F82 4.36 3.85 12.25; F83 4.55 7.59 12.11; F91 2.16 3.83 13.76; F93 5.53 5.70 13.81; H108 2.68 7.58 13.77"}, {"state": "H₂", "formula": "H₂", "bonded_neighbours_Å": {"H1": "H2 0.74"}, "bader_charges_e": {"H1": 0.0, "H2": 0.0}}, {"state": "HF", "formula": "HF", "bonded_neighbours_Å": {"H1": "F2 0.92"}, "bader_charges_e": {"H1": 0.72, "F2": -0.72}}, {"state": "the surface without its Cd atom and 2 F", "formula": "Cd₃₅F₇₀", "other_starts_relaxed_by_dft_lie_higher_by_eV": [0.18, 0.27], "bonded_neighbours_Å": {"F79": "Cd29 2.22, Cd6 2.25, Cd28 2.25", "F82": "Cd30 2.22, Cd7 2.22, Cd29 2.38", "F48": "Cd24 2.19, Cd23 2.25, Cd6 2.33", "F81": "Cd34 2.19, Cd32 2.25, Cd28 2.33", "F90": "Cd32 2.18, Cd23 2.18", "Cd23": "F90 2.18, F48 2.25, F88 2.33, F73 2.34, F49 2.37, F78 2.39", "Cd32": "F90 2.18, F81 2.25, F93 2.33, F83 2.34, F80 2.37, F78 2.39", "Cd7": "F82 2.22, F44 2.24, F71 2.24, F86 2.27, F45 2.28, F91 2.31"}, "gap_eV": {"r²SCAN+rVV10": 3.49, "HSE06-D3(BJ)": 4.94}, "dipole_e_Å": 0.08, "positions_Å": "Cd7 3.45 9.62 12.95; Cd23 0.04 3.79 13.03; Cd32 3.27 1.93 13.03; F48 0.89 5.75 12.31; F79 3.29 5.69 10.60; F81 4.53 3.65 12.31; F82 4.47 7.74 12.34; F90 1.91 3.31 14.03"}, {"state": "CdHF", "formula": "CdHF", "bonded_neighbours_Å": {"Cd1": "H2 1.63, F3 1.93"}, "bader_charges_e": {"Cd1": 0.92, "H2": -0.21, "F3": -0.71}, "homo_lumo_gap_eV": {"r²SCAN+rVV10": 6.82, "HSE06-D3(BJ)": 7.69}, "positions_Å": "Cd1 8.15 7.98 8.04; H2 9.70 7.77 8.50; F3 6.31 8.23 7.50"}, {"state": "CdF₂", "formula": "CdF₂", "bonded_neighbours_Å": {"Cd1": "F3 1.92, F2 1.92"}, "bader_charges_e": {"Cd1": 1.34, "F3": -0.67}}, {"state": "SiH₄", "formula": "SiH₄", "bonded_neighbours_Å": {"Si1": "H2 1.48, H4 1.48, H3 1.48, H5 1.48"}, "bader_charges_e": {"Si1": 2.77, "H5": -0.69}}, {"state": "SiH₃F", "formula": "SiH₃F", "bonded_neighbours_Å": {"Si1": "H3 1.48, H2 1.48, H4 1.48, F5 1.60"}, "bader_charges_e": {"Si1": 2.96, "H4": -0.7, "F5": -0.87}}]}, "run_times": ["r²SCAN+rVV10 relaxation in our DFT code, with the learned potential PET-MAD choosing the steps, 11 runs (105 to 108 atoms): 30 to 472 s each on 16 vCPUs (AMD EPYC, Intel Xeon).", "r²SCAN+rVV10 single point in our DFT code, with a search for lower electronic states, 11 runs (105 to 108 atoms): 50 to 203 s each on 16 vCPUs (AMD EPYC, Intel Xeon).", "search for low forms with the learned potential PET-MAD and D3(BJ), 5 runs (105 to 108 atoms): 968 to 3,679 s each on 16 vCPUs (AMD EPYC, Intel Xeon).", "search for low forms with the learned potential PET-MAD and D3(BJ) (108 atoms): 2,340 s on 32 vCPUs (AMD EPYC).", "rev-vdW-DF2 single point in our DFT code, with a search for lower electronic states, 4 runs (105 to 108 atoms): 38 to 76 s each on 16 vCPUs (AMD EPYC, Intel Xeon 6975P-C).", "RPBE single point in our DFT code, with a search for lower electronic states, 4 runs (105 to 108 atoms): 29 to 67 s each on 16 vCPUs (AMD EPYC, Intel Xeon 6975P-C).", "HSE06-D3(BJ) single point in our DFT code, with a search for lower electronic states, 3 runs (105 to 108 atoms): 15 to 16 s each on one H200.", "ωB97M-V single point in our DFT code, with a search for lower electronic states, 3 runs (105 to 108 atoms): 32 to 40 s each on one H200.", "HSE06-D3(BJ) single point in our DFT code, with a search for lower electronic states (108 atoms): 16 s on one H100.", "ωB97M-V single point in our DFT code, with a search for lower electronic states (108 atoms): 41 s on one H100.", "search for a molecule's low forms with the learned potential OrbMol-v2, 6 runs (2 to 5 atoms): 12 to 16 s each on 8 vCPUs (AMD EPYC).", "r²SCAN+rVV10 relaxation of a molecule in our DFT code, with the learned potential OrbMol-v2 choosing the steps, 6 runs (2 to 5 atoms): 10 to 37 s each on 16 vCPUs (AMD EPYC).", "r²SCAN+rVV10 single point of a molecule in our DFT code, with a search for lower electronic states, 6 runs (2 to 5 atoms): 32 to 86 s each on 8 vCPUs (AMD EPYC).", "rev-vdW-DF2 single point of a molecule in our DFT code, with a search for lower electronic states, 6 runs (2 to 5 atoms): 16 to 39 s each on 8 vCPUs (AMD EPYC).", "RPBE single point of a molecule in our DFT code, with a search for lower electronic states, 6 runs (2 to 5 atoms): 8 to 19 s each on 8 vCPUs (AMD EPYC).", "HSE06-D3(BJ) single point of a molecule in our DFT code, with a search for lower electronic states, 6 runs (2 to 5 atoms): 19 to 42 s each on 8 vCPUs (AMD EPYC).", "ωB97M-V single point of a molecule in our DFT code, with a search for lower electronic states, 6 runs (2 to 5 atoms): 61 to 215 s each on 8 vCPUs (AMD EPYC).", "r²SCAN+rVV10 single point of the bulk crystal in our DFT code, with a search for lower electronic states (3 atoms): 3 s on 16 vCPUs (AMD EPYC).", "rev-vdW-DF2 single point of the bulk crystal in our DFT code, with a search for lower electronic states (3 atoms): 5 s on 16 vCPUs (AMD EPYC).", "RPBE single point of the bulk crystal in our DFT code, with a search for lower electronic states (3 atoms): 4 s on 16 vCPUs (AMD EPYC).", "HSE06-D3(BJ) single point of the bulk crystal in our DFT code, with a search for lower electronic states (3 atoms): 40 s on 16 vCPUs (AMD EPYC).", "ωB97M-V single point of the bulk crystal in our DFT code, with a search for lower electronic states (3 atoms): 17 s on one H200."]}